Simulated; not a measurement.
{"series": "A free film of polar orthorhombic (Pca2₁) Hf0.5Zr0.5O2 with (101) faces, 8 layers of cations thick, at its crystal's own lattice, with n × (F⁻ added on the polarisation's positive face and O replaced by F on its negative one) in the cell", "what_changes": "the number n", "about": "These values are gathered from the members' own records, and the series may have further members that aren't given here. A pair of members is compared in the methods that have both. The methods disagree on it if two put it in opposite orders, each by more than any stated margin, and it's otherwise too close to tell if one is within that margin. Signs are counted likewise. A percentage is null where the mean size is within the margin. Agreement between methods doesn't show that they're right.", "quantities": [{"quantity": "the film's energy over the compound's usual crystal, against free HF and H2O at 0 K, in meV per cation", "methods_and_checks": ["Single points, in VASP unless another code is named, on r²SCAN+rVV10 structures that the learned potential PET-MAD searched, at 0 K with static nuclei. One-shot HSE06 is HSE06's energy and levels on r²SCAN+rVV10's orbitals, without self-consistency. It hasn't been checked against measurements. A search with twice the effort, from another seed, found a lower form, by over 0.02 J/m², in 3 of 34 films with an ending or moved ions that keep their phase. The largest gain was 0.09 J/m², or 8% of their mean surface energy. The records give the forms so found, but a film with no such start may have missed as much."], "members": [{"member": "n = 1", "note": "The bare film that its change counts from is only metastable, 0.21 J/m² over one that has left the phase, in r²SCAN+rVV10.", "r²SCAN+rVV10": 404.5, "r²SCAN": 353.5, "PBEsol": 341.8, "LDA": 388.8, "one-shot HSE06": 343.8, "HSE06": 343.2}, {"member": "n = 2", "note": "A film that we count as having left this phase is 0.09 J/m² lower in r²SCAN+rVV10. Its faces have over 11 μC/cm² of uncancelled charge. The bare film that its change counts from is only metastable, 0.21 J/m² over one that has left the phase, in r²SCAN+rVV10. It seems to have split into two opposed polar domains, so no shift is given.", "r²SCAN+rVV10": 301.6, "r²SCAN": 260.6, "PBEsol": 260.8, "LDA": 282.9, "one-shot HSE06": 275.1, "HSE06": 274.7}], "agreement": {"margin": 3.0, "all methods": {"on_each_member's_sign": {"agree": 2, "disagree": 0}, "on_each_pair's_order": {"agree": 1, "disagree": 0}}, "r²SCAN against r²SCAN+rVV10": {"on_each_member's_sign": {"agree": 2, "disagree": 0}, "on_each_pair's_order": {"agree": 1, "disagree": 0}, "mean_difference": -46.0, "mean_absolute_difference_as_percent_of_the_mean_size": 13.0, "mean_absolute_difference_in_changes_between_members_as_percent_of_their_mean_size": 9.7}, "PBEsol against r²SCAN+rVV10": {"on_each_member's_sign": {"agree": 2, "disagree": 0}, "on_each_pair's_order": {"agree": 1, "disagree": 0}, "mean_difference": -51.8, "mean_absolute_difference_as_percent_of_the_mean_size": 14.7, "mean_absolute_difference_in_changes_between_members_as_percent_of_their_mean_size": 21.3}, "LDA against r²SCAN+rVV10": {"on_each_member's_sign": {"agree": 2, "disagree": 0}, "on_each_pair's_order": {"agree": 1, "disagree": 0}, "mean_difference": -17.2, "mean_absolute_difference_as_percent_of_the_mean_size": 4.9, "mean_absolute_difference_in_changes_between_members_as_percent_of_their_mean_size": 2.9}, "one-shot HSE06 against r²SCAN+rVV10": {"on_each_member's_sign": {"agree": 2, "disagree": 0}, "on_each_pair's_order": {"agree": 1, "disagree": 0}, "mean_difference": -43.6, "mean_absolute_difference_as_percent_of_the_mean_size": 12.3, "mean_absolute_difference_in_changes_between_members_as_percent_of_their_mean_size": 33.2}, "HSE06 against r²SCAN+rVV10": {"on_each_member's_sign": {"agree": 2, "disagree": 0}, "on_each_pair's_order": {"agree": 1, "disagree": 0}, "mean_difference": -44.1, "mean_absolute_difference_as_percent_of_the_mean_size": 12.5, "mean_absolute_difference_in_changes_between_members_as_percent_of_their_mean_size": 33.4}}}, {"quantity": "the film's gap, in eV", "methods_and_checks": ["Single points, in VASP unless another code is named, on r²SCAN+rVV10 structures that the learned potential PET-MAD searched, at 0 K with static nuclei. One-shot HSE06 is HSE06's energy and levels on r²SCAN+rVV10's orbitals, without self-consistency. The crystals' ionisation energies in HSE06, one-shot or self-consistent, against 9 from photoemission on oxides and GaN: 7% off on average (our mark is 10%), and 3 are too large in size; the changes between them are 71% off (mark 50%), and 24 of 27 go the right way. This missed our marks. A search with twice the effort, from another seed, found a lower form, by over 0.02 J/m², in 3 of 34 films with an ending or moved ions that keep their phase. The largest gain was 0.09 J/m², or 8% of their mean surface energy. The records give the forms so found, but a film with no such start may have missed as much. One-shot gaps are wider than self-consistent ones by 10% in TiO2, 32% in CeO2, and within 5% of them in our other compounds that had both."], "members": [{"member": "n = 1", "note": "The bare film that its change counts from is only metastable, 0.21 J/m² over one that has left the phase, in r²SCAN+rVV10.", "r²SCAN+rVV10": 4.17, "one-shot HSE06": 5.35, "HSE06": 5.19}, {"member": "n = 2", "note": "A film that we count as having left this phase is 0.09 J/m² lower in r²SCAN+rVV10. Its faces have over 11 μC/cm² of uncancelled charge. The bare film that its change counts from is only metastable, 0.21 J/m² over one that has left the phase, in r²SCAN+rVV10. It seems to have split into two opposed polar domains, so no shift is given.", "r²SCAN+rVV10": 3.77, "one-shot HSE06": 4.92, "HSE06": 4.76}], "agreement": {"margin": 0.05, "all methods": {"on_each_member's_sign": {"agree": 2, "disagree": 0}, "on_each_pair's_order": {"agree": 1, "disagree": 0}}, "one-shot HSE06 against r²SCAN+rVV10": {"on_each_member's_sign": {"agree": 2, "disagree": 0}, "on_each_pair's_order": {"agree": 1, "disagree": 0}, "mean_difference": 1.16, "mean_absolute_difference_as_percent_of_the_mean_size": 29.3, "mean_absolute_difference_in_changes_between_members_as_percent_of_their_mean_size": 7.5}, "HSE06 against r²SCAN+rVV10": {"on_each_member's_sign": {"agree": 2, "disagree": 0}, "on_each_pair's_order": {"agree": 1, "disagree": 0}, "mean_difference": 1.01, "mean_absolute_difference_as_percent_of_the_mean_size": 25.3, "mean_absolute_difference_in_changes_between_members_as_percent_of_their_mean_size": 7.5}}}, {"quantity": "the energy of the change from the bare film, against free HF and H2O at 0 K, in eV for each pair of charges", "methods_and_checks": ["Single points, in VASP unless another code is named, on r²SCAN+rVV10 structures that the learned potential PET-MAD searched, at 0 K with static nuclei. One-shot HSE06 is HSE06's energy and levels on r²SCAN+rVV10's orbitals, without self-consistency. It hasn't been checked against measurements. A search with twice the effort, from another seed, found a lower form, by over 0.02 J/m², in 3 of 34 films with an ending or moved ions that keep their phase. The largest gain was 0.09 J/m², or 8% of their mean surface energy. The records give the forms so found, but a film with no such start may have missed as much."], "members": [{"member": "n = 1", "note": "The bare film that its change counts from is only metastable, 0.21 J/m² over one that has left the phase, in r²SCAN+rVV10.", "r²SCAN+rVV10": -4.286, "r²SCAN": -4.182, "PBEsol": -3.831, "LDA": -3.916, "one-shot HSE06": -3.841, "HSE06": -3.822}, {"member": "n = 2", "note": "A film that we count as having left this phase is 0.09 J/m² lower in r²SCAN+rVV10. Its faces have over 11 μC/cm² of uncancelled charge. The bare film that its change counts from is only metastable, 0.21 J/m² over one that has left the phase, in r²SCAN+rVV10. It seems to have split into two opposed polar domains, so no shift is given.", "r²SCAN+rVV10": -2.966, "r²SCAN": -2.834, "PBEsol": -2.563, "LDA": -2.806, "one-shot HSE06": -2.47, "HSE06": -2.459}], "agreement": {"margin": 0.03, "all methods": {"on_each_member's_sign": {"agree": 2, "disagree": 0}, "on_each_pair's_order": {"agree": 1, "disagree": 0}}, "r²SCAN against r²SCAN+rVV10": {"on_each_member's_sign": {"agree": 2, "disagree": 0}, "on_each_pair's_order": {"agree": 1, "disagree": 0}, "mean_difference": 0.118, "mean_absolute_difference_as_percent_of_the_mean_size": 3.3, "mean_absolute_difference_in_changes_between_members_as_percent_of_their_mean_size": 2.1}, "PBEsol against r²SCAN+rVV10": {"on_each_member's_sign": {"agree": 2, "disagree": 0}, "on_each_pair's_order": {"agree": 1, "disagree": 0}, "mean_difference": 0.429, "mean_absolute_difference_as_percent_of_the_mean_size": 11.8, "mean_absolute_difference_in_changes_between_members_as_percent_of_their_mean_size": 3.9}, "LDA against r²SCAN+rVV10": {"on_each_member's_sign": {"agree": 2, "disagree": 0}, "on_each_pair's_order": {"agree": 1, "disagree": 0}, "mean_difference": 0.265, "mean_absolute_difference_as_percent_of_the_mean_size": 7.3, "mean_absolute_difference_in_changes_between_members_as_percent_of_their_mean_size": 15.9}, "one-shot HSE06 against r²SCAN+rVV10": {"on_each_member's_sign": {"agree": 2, "disagree": 0}, "on_each_pair's_order": {"agree": 1, "disagree": 0}, "mean_difference": 0.47, "mean_absolute_difference_as_percent_of_the_mean_size": 13.0, "mean_absolute_difference_in_changes_between_members_as_percent_of_their_mean_size": 3.9}, "HSE06 against r²SCAN+rVV10": {"on_each_member's_sign": {"agree": 2, "disagree": 0}, "on_each_pair's_order": {"agree": 1, "disagree": 0}, "mean_difference": 0.485, "mean_absolute_difference_as_percent_of_the_mean_size": 13.4, "mean_absolute_difference_in_changes_between_members_as_percent_of_their_mean_size": 3.3}}}, {"quantity": "the vacuum's level beside the polarisation's negative face, over that beside its positive one, in eV", "methods_and_checks": ["Single points, in VASP unless another code is named, on r²SCAN+rVV10 structures that the learned potential PET-MAD searched, at 0 K with static nuclei. One-shot HSE06 is HSE06's energy and levels on r²SCAN+rVV10's orbitals, without self-consistency. It hasn't been checked against measurements. A search with twice the effort, from another seed, found a lower form, by over 0.02 J/m², in 3 of 34 films with an ending or moved ions that keep their phase. The largest gain was 0.09 J/m², or 8% of their mean surface energy. The records give the forms so found, but a film with no such start may have missed as much."], "members": [{"member": "n = 1", "note": "The bare film that its change counts from is only metastable, 0.21 J/m² over one that has left the phase, in r²SCAN+rVV10.", "r²SCAN+rVV10": 0.51, "r²SCAN": 0.51, "PBEsol": 0.5, "LDA": 0.49}, {"member": "n = 2", "note": "A film that we count as having left this phase is 0.09 J/m² lower in r²SCAN+rVV10. Its faces have over 11 μC/cm² of uncancelled charge. The bare film that its change counts from is only metastable, 0.21 J/m² over one that has left the phase, in r²SCAN+rVV10. It seems to have split into two opposed polar domains, so no shift is given.", "r²SCAN+rVV10": 1.15, "r²SCAN": 1.15, "PBEsol": 1.08, "LDA": 1.07}], "agreement": {"margin": 0.05, "all methods": {"on_each_member's_sign": {"agree": 2, "disagree": 0}, "on_each_pair's_order": {"agree": 1, "disagree": 0}}, "r²SCAN against r²SCAN+rVV10": {"on_each_member's_sign": {"agree": 2, "disagree": 0}, "on_each_pair's_order": {"agree": 1, "disagree": 0}, "mean_difference": 0.0, "mean_absolute_difference_as_percent_of_the_mean_size": 0.0, "mean_absolute_difference_in_changes_between_members_as_percent_of_their_mean_size": 0.0}, "PBEsol against r²SCAN+rVV10": {"on_each_member's_sign": {"agree": 2, "disagree": 0}, "on_each_pair's_order": {"agree": 1, "disagree": 0}, "mean_difference": -0.04, "mean_absolute_difference_as_percent_of_the_mean_size": 4.8, "mean_absolute_difference_in_changes_between_members_as_percent_of_their_mean_size": 9.4}, "LDA against r²SCAN+rVV10": {"on_each_member's_sign": {"agree": 2, "disagree": 0}, "on_each_pair's_order": {"agree": 1, "disagree": 0}, "mean_difference": -0.05, "mean_absolute_difference_as_percent_of_the_mean_size": 6.0, "mean_absolute_difference_in_changes_between_members_as_percent_of_their_mean_size": 9.4}}}]}